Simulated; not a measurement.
{"material": "amorphous SiO₂/largely crystalline HfO₂ with an oxide layer of 50% Dy and 50% Po", "family": "dipole layers between amorphous silica and largely crystalline hafnia", "design": {"dopant": "Dy", "codopant": "Po", "share": 50}, "added_cations_1e14_per_cm2": {"Dy": 3.63, "Po": 3.63}, "method": "Learned potentials made this structure. NEP89 quenched the two films, and PET-MAD relaxed them, and then, with every mass set to 25 u, melted the middle of the stack at 5000 K, held it at 3200 K for 4.5 ps, cooled it to 1400 K in 9 ps and then to 100 K, and relaxed it. r²SCAN in our DFT code at 500 eV (PAW, Γ point, dipole correction) then relaxed it for up to 12 steps, towards 0.12 eV/Å. Atoms tagged 0 stayed where the potentials put them, and those tagged 2 moved as one body. The undoped stacks' and crystalline oxides' values were calculated beforehand in our DFT code, with the same PAW files. A threshold shift is the vacuum step of a blank, which is the same stack with a layer of HfO₂, less this stack's. The learned potential is poor for open 4f shells, so it melted Y in place of Dy, and only the DFT relaxation tells the two apart. There Dy is trivalent, with its 4f electrons held in the core, so their levels are left out of the gap.", "check_against_measurements": "This method missed its check: for six elements, differences between mean shifts were 0.32 V off, where 0.25 was allowed and predicting no change gives 0.44. That supports a large change's direction, and not its size. The other quantities are unchecked. Measured with Dy alone, in other stacks: about −0.25 V from a 1 nm cap, of which an unknown share reached the interface (Van Elshocht et al., Journal of Vacuum Science and Technology B 27, 209, 2009). No measured shift was compared for Po.", "limits": "There is no silicon channel, gate metal or fixed charge, and the layer was put at the interface by hand. The potentials have no explicit long-range electrostatics. PET-MAD's energies favour large dipoles more than r²SCAN's do, so it probably exaggerates differences between layers. The slab's free faces can set its gap. The melt's height is fixed by an assumed volume for each oxide, which the added thickness mostly repeats.", "note": "This is one small glass. Its step scatters from glass to glass by 0.6 to 1.2 V, depending on the layer, so only the mean of many is a prediction. A state's shares are as our DFT code divides it among the atoms, and another division would give other shares.", "caution": "Some of these results are doubtful; see the notes after them.", "zero_of_the_shifts": "The blank only adds HfO₂ to HfO₂, which should shift nothing, yet its vacuum step lies 0.26 ± 0.05 V from that of the stack with no layer, for an unknown cause. So the zero of these shifts is unsure by about that much, and those from the blank were mostly more negative than the measured ones.", "threshold_shift_of_all_cells_V": {"mean": -0.681, "standard_error": 0.073, "cells": 126, "mean_from_the_stack_with_no_layer": -0.402}, "r2SCAN": {"vacuum_step_hafnia_less_silica_eV": -1.103, "slab_gap_eV": 3.736, "highest_filled_state_shares": {"O": 0.95, "Si": 0.02, "Hf": 0.0, "Dy": 0.02, "Po": 0.0}, "lowest_empty_state_shares": {"O": 0.47, "Si": 0.02, "Hf": 0.09, "Dy": 0.0, "Po": 0.42}, "threshold_shift_V": -0.516, "largest_force_left_eV_per_angstrom": 0.08, "dopants": {"Dy": {"effective_coordination_number": 5.56, "oxygen_bond_angstrom": 2.285, "share_of_its_oxygens_on_Si": 0.52, "share_of_its_oxygens_on_Hf": 0.57}, "Po": {"effective_coordination_number": 4.24, "oxygen_bond_angstrom": 2.135, "share_of_its_oxygens_on_Si": 0.53, "share_of_its_oxygens_on_Hf": 0.47}}, "Si_O_Si_bridges": 38, "oxygens_on_one_Si": 20, "O_O_bonds": 0}, "structure_from_the_learned_potentials": {"cell_angstrom": [10.5, 10.5, 30.0], "elements": "O O O O O O Si Si O Si Si O Si Si O O O Si O O O O O Si O Si O O O O O O Si O O Si Si Si O Si O O O O Si O O O Si O O Si Si Si O Si O O O Si O Si O O O Si O O O Si O O O Hf O Hf O O Hf O O O O O Hf Hf O O O O O O Hf O Hf O O O O Hf O O O O O O Hf Hf Hf Hf O O Hf O O O Hf Hf O O O Hf O O O Hf Hf Hf O Hf O O O Hf Hf O O Hf O O O O O Hf Dy O O O Po O Po O Po O O Dy O Dy O O Po O O Dy O O", "tags": "0100101101011100000011111000011001011101100101010000111000100011111111112112211222121222121121121111222111121211222221222121222221211211121121111111111111111111111111", "positions_angstrom": [[6.141, 8.973, 7.723], [8.882, 9.231, 16.624], [9.391, 1.949, 9.483], [10.166, 5.298, 6.677], [1.029, 7.854, 10.337], [6.963, 2.756, 8.836], [8.341, 3.197, 9.588], [2.304, 2.964, 15.53], [1.742, 6.793, 5.905], [4.328, 8.743, 10.957], [8.683, 5.002, 7.283], [8.746, 0.325, 11.56], [7.165, 4.519, 12.05], [1.3, 6.157, 13.709], [5.403, 3.307, 6.878], [3.148, 7.397, 8.082], [1.824, 9.548, 8.406], [3.17, 6.574, 6.677], [3.683, 3.306, 8.856], [4.172, 9.455, 9.472], [5.376, 9.114, 12.186], [5.971, 3.756, 12.916], [6.25, 8.189, 16.99], [3.703, 3.162, 10.517], [4.58, 7.202, 10.594], [0.199, 6.823, 6.427], [8.494, 9.266, 6.999], [4.538, 7.1, 5.949], [6.724, 8.22, 5.428], [4.14, 4.668, 10.98], [2.357, 6.145, 14.891], [7.877, 6.436, 7.062], [0.592, 8.653, 8.993], [2.226, 2.923, 11.21], [10.077, 9.801, 9.476], [9.027, 0.411, 9.961], [1.422, 8.561, 11.751], [4.89, 7.72, 16.34], [7.638, 0.006, 9.237], [5.822, 8.698, 13.748], [1.223, 8.984, 16.424], [3.407, 5.007, 6.929], [8.854, 4.558, 8.856], [1.264, 7.631, 13.043], [5.357, 8.448, 6.366], [8.062, 5.05, 13.279], [4.016, 9.436, 6.708], [2.502, 3.138, 13.928], [8.147, 7.855, 6.217], [7.968, 3.675, 6.598], [6.979, 1.038, 6.89], [7.304, 10.127, 7.711], [1.622, 3.505, 12.593], [5.146, 5.739, 10.333], [5.004, 1.723, 14.612], [4.506, 4.257, 7.844], [0.11, 7.644, 7.829], [5.345, 5.358, 8.758], [7.854, 2.07, 14.004], [3.329, 9.028, 8.157], [9.567, 7.525, 5.449], [6.842, 2.643, 7.226], [7.984, 3.439, 11.153], [8.939, 8.21, 12.353], [2.949, 9.041, 11.714], [9.489, 9.697, 12.514], [6.585, 5.656, 11.084], [10.152, 6.694, 17.247], [6.761, 9.962, 14.163], [8.935, 5.664, 17.276], [0.557, 9.882, 12.052], [3.609, 3.232, 16.413], [10.368, 3.618, 24.57], [3.152, 9.266, 18.928], [9.197, 4.056, 17.641], [10.366, 10.308, 23.045], [5.117, 9.19, 22.758], [6.892, 5.279, 20.936], [5.172, 6.499, 20.468], [5.116, 6.468, 22.558], [5.117, 3.938, 22.748], [6.865, 3.619, 24.568], [3.346, 5.195, 20.928], [8.616, 9.193, 22.752], [5.049, 1.102, 20.392], [6.866, 5.057, 23.039], [10.369, 6.424, 24.51], [10.364, 1.175, 24.522], [7.423, 2.624, 19.842], [1.616, 9.188, 22.753], [10.436, 0.081, 21.035], [1.368, 7.896, 18.955], [1.616, 7.716, 24.142], [3.289, 10.453, 20.829], [3.441, 3.806, 19.263], [8.617, 3.943, 22.756], [6.559, 7.275, 13.954], [6.625, 7.78, 20.174], [8.065, 5.737, 15.914], [5.138, 1.77, 16.683], [5.124, 1.217, 22.561], [8.616, 6.47, 22.556], [3.364, 8.864, 24.572], [3.403, 2.469, 20.754], [2.081, 5.274, 18.726], [9.072, 0.27, 18.691], [6.786, 3.99, 18.63], [1.616, 2.469, 24.147], [8.432, 6.662, 20.422], [5.116, 7.717, 24.145], [5.035, 2.443, 18.736], [6.748, 0.622, 16.885], [10.369, 5.055, 23.039], [3.367, 6.421, 24.514], [1.621, 6.465, 22.556], [10.365, 8.865, 24.569], [3.366, 10.302, 23.044], [10.32, 9.139, 18.127], [6.866, 6.425, 24.513], [6.867, 8.866, 24.571], [8.618, 1.223, 22.561], [1.561, 1.305, 20.403], [1.618, 3.936, 22.752], [1.438, 10.427, 18.83], [3.368, 3.616, 24.569], [3.368, 5.054, 23.039], [8.616, 7.72, 24.14], [5.118, 2.471, 24.143], [3.369, 1.174, 24.513], [8.772, 1.226, 20.431], [1.613, 1.216, 22.564], [5.008, 10.144, 19.02], [3.594, 8.002, 17.324], [6.867, 10.308, 23.046], [8.199, 0.273, 15.494], [9.437, 1.833, 15.884], [1.021, 3.814, 16.176], [8.617, 2.47, 24.147], [3.548, 7.714, 20.224], [10.328, 5.809, 20.774], [6.871, 1.176, 24.521], [5.106, 5.093, 18.971], [7.917, 5.816, 18.575], [1.717, 6.452, 20.321], [8.773, 7.471, 14.378], [6.405, 3.495, 16.722], [10.318, 5.885, 14.305], [4.572, 8.599, 14.884], [9.358, 3.546, 14.402], [1.634, 1.453, 15.744], [2.505, 10.106, 15.347], [4.8, 6.148, 16.067], [6.018, 1.622, 12.868], [4.689, 2.035, 11.116], [6.894, 0.187, 20.864], [7.104, 9.38, 18.519], [9.079, 8.243, 19.409], [1.85, 6.527, 16.904], [9.472, 9.932, 14.117], [1.593, 5.11, 12.5], [0.084, 2.48, 17.648], [2.025, 2.504, 18.672], [3.71, 0.167, 16.861], [6.153, 5.014, 15.033], [10.357, 2.46, 20.057], [0.096, 2.921, 12.871]]}, "structure_after_r2SCAN": {"cell_angstrom": [10.5, 10.5, 30.0], "elements": "O O O O O O Si Si O Si Si O Si Si O O O Si O O O O O Si O Si O O O O O O Si O O Si Si Si O Si O O O O Si O O O Si O O Si Si Si O Si O O O Si O Si O O O Si O O O Si O O O Hf O Hf O O Hf O O O O O Hf Hf O O O O O O Hf O Hf O O O O Hf O O O O O O Hf Hf Hf Hf O O Hf O O O Hf Hf O O O Hf O O O Hf Hf Hf O Hf O O O Hf Hf O O Hf O O O O O Hf Dy O O O Po O Po O Po O O Dy O Dy O O Po O O Dy O O", "tags": "0100101101011100000011111000011001011101100101010000111000100011111111112112211222121222121121121111222111121211222221222121222221211211121121111111111111111111111111", "positions_angstrom": [[6.141, 8.973, 7.723], [8.961, 9.365, 16.456], [9.391, 1.949, 9.483], [10.166, 5.298, 6.677], [1.082, 7.87, 10.324], [6.963, 2.756, 8.836], [8.348, 3.193, 9.572], [2.44, 3.159, 15.311], [1.742, 6.793, 5.905], [4.369, 8.75, 10.936], [8.683, 5.002, 7.283], [8.779, 0.398, 11.534], [7.218, 4.558, 11.999], [1.317, 6.21, 13.554], [5.403, 3.307, 6.878], [3.148, 7.397, 8.082], [1.824, 9.548, 8.406], [3.17, 6.574, 6.677], [3.683, 3.306, 8.856], [4.172, 9.455, 9.472], [5.481, 9.208, 12.055], [6.019, 3.825, 12.876], [6.348, 8.343, 16.849], [3.701, 3.166, 10.5], [4.588, 7.2, 10.608], [0.199, 6.823, 6.427], [8.494, 9.266, 6.999], [4.538, 7.1, 5.949], [6.724, 8.22, 5.428], [4.162, 4.664, 10.986], [2.465, 6.174, 14.64], [7.877, 6.436, 7.062], [0.592, 8.653, 8.993], [2.187, 2.96, 11.094], [10.077, 9.801, 9.476], [9.033, 0.419, 9.935], [1.465, 8.62, 11.715], [5.001, 7.906, 16.162], [7.638, 0.006, 9.237], [5.974, 8.819, 13.599], [1.338, 9.185, 16.151], [3.407, 5.007, 6.929], [8.854, 4.558, 8.856], [1.188, 7.733, 13.017], [5.357, 8.448, 6.366], [8.142, 5.119, 13.18], [4.016, 9.436, 6.708], [2.614, 3.332, 13.709], [8.147, 7.855, 6.217], [7.968, 3.675, 6.598], [6.979, 1.038, 6.89], [7.304, 10.127, 7.711], [1.611, 3.612, 12.45], [5.153, 5.741, 10.327], [4.985, 1.636, 14.417], [4.506, 4.257, 7.844], [0.11, 7.644, 7.829], [5.345, 5.358, 8.758], [7.908, 2.164, 13.924], [3.329, 9.028, 8.157], [9.567, 7.525, 5.449], [6.842, 2.643, 7.226], [7.982, 3.421, 11.132], [9.026, 8.3, 12.246], [3.018, 9.016, 11.761], [9.587, 9.779, 12.423], [6.614, 5.675, 11.028], [10.316, 6.882, 16.968], [6.928, 10.073, 13.975], [9.101, 5.856, 17.044], [0.648, 9.985, 11.94], [3.775, 3.423, 16.159], [10.554, 3.888, 24.299], [3.308, 9.529, 18.678], [9.335, 4.228, 17.271], [10.552, 10.578, 22.773], [5.302, 9.46, 22.486], [7.065, 5.531, 20.681], [5.358, 6.736, 20.199], [5.302, 6.738, 22.287], [5.303, 4.208, 22.477], [7.05, 3.889, 24.296], [3.531, 5.442, 20.65], [8.802, 9.463, 22.48], [5.225, 1.344, 20.128], [7.052, 5.327, 22.767], [10.555, 6.694, 24.238], [10.55, 1.445, 24.25], [7.636, 2.88, 19.535], [1.801, 9.458, 22.482], [10.624, 0.353, 20.756], [1.516, 8.159, 18.718], [1.801, 7.986, 23.87], [3.441, 10.712, 20.556], [3.626, 4.061, 18.993], [8.803, 4.213, 22.484], [6.692, 7.395, 13.829], [6.81, 8.016, 19.928], [8.128, 5.958, 15.756], [5.264, 1.926, 16.465], [5.31, 1.487, 22.289], [8.802, 6.74, 22.284], [3.549, 9.134, 24.301], [3.602, 2.726, 20.488], [2.268, 5.53, 18.452], [9.262, 0.544, 18.41], [6.959, 4.2, 18.316], [1.802, 2.739, 23.875], [8.617, 6.895, 20.178], [5.302, 7.987, 23.873], [5.221, 2.674, 18.476], [6.88, 0.803, 16.675], [10.554, 5.325, 22.767], [3.553, 6.692, 24.242], [1.807, 6.735, 22.284], [10.55, 9.135, 24.297], [3.552, 10.572, 22.772], [10.479, 9.381, 17.891], [7.051, 6.695, 24.241], [7.052, 9.136, 24.299], [8.803, 1.493, 22.289], [1.752, 1.564, 20.15], [1.804, 4.206, 22.48], [1.591, 10.708, 18.552], [3.553, 3.886, 24.298], [3.553, 5.324, 22.768], [8.801, 7.99, 23.869], [5.304, 2.741, 23.871], [3.555, 1.444, 24.242], [8.942, 1.472, 20.171], [1.798, 1.486, 22.292], [5.177, 10.378, 18.786], [3.684, 8.244, 17.082], [7.052, 10.578, 22.774], [8.341, 0.437, 15.312], [9.644, 1.922, 15.714], [1.155, 3.979, 15.95], [8.803, 2.74, 23.876], [3.732, 7.953, 19.939], [10.52, 6.051, 20.508], [7.057, 1.446, 24.25], [5.302, 5.323, 18.695], [8.136, 5.996, 18.37], [1.905, 6.704, 20.053], [8.923, 7.62, 14.302], [6.543, 3.654, 16.415], [10.371, 5.916, 14.22], [4.716, 8.777, 14.71], [9.414, 3.663, 14.355], [1.812, 1.628, 15.51], [2.662, 10.308, 15.149], [4.837, 6.341, 15.893], [6.1, 1.701, 12.754], [4.669, 2.042, 11.126], [7.087, 0.446, 20.572], [7.277, 9.585, 18.307], [9.246, 8.485, 19.167], [2.018, 6.747, 16.638], [9.625, 9.999, 14.018], [1.517, 5.216, 12.282], [0.262, 2.659, 17.468], [2.194, 2.766, 18.421], [3.818, 0.349, 16.698], [6.236, 5.239, 14.841], [10.523, 2.726, 19.752], [0.129, 3.017, 12.851]]}, "notes_on_the_results": {"known_limit": "Where our DFT code holds a lanthanide's 4f shell in the core, it uses pslibrary's PAW files with an added f projector. That projector was set by agreement with VASP, so a repeat in VASP isn't wholly independent. "}, "run_times": ["melt and quench of 2 cells with the learned potential PET-MAD, 64 runs (166 atoms): 2,064 to 7,037 s each on 4 vCPUs (AMD EPYC, Intel Xeon).", "r²SCAN relaxation in our DFT code, 128 runs (166 atoms): 518 to 2,985 s each on 16 vCPUs (AMD EPYC, Intel Xeon).", "HSE06 single point in our DFT code, 4 runs (166 atoms): 875 to 1,582 s each on 16 vCPUs (AMD EPYC, Intel Xeon)."]}